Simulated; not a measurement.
{"formula": "Ti6NbZn", "space_group": "P4/mmm", "property": "magnetocrystalline anisotropy and orbital moments", "method": {"name": "r²SCAN with spin–orbit coupling, in the projected form, by second variation, summed by tetrahedra, without the spins' canting", "program": "dft", "known_error": "On 20 ferromagnetic metals in our tests, given their measured structures and orders, it had the measured easy direction for 16 and the anisotropy constant within a factor of two for 10, but another order can reverse its sign. r²SCAN has no unique form for spins that can tilt. On 60 random magnets with small cells, in the DFT code but with smearing, older PAW data and coarser k-meshes, the spin–orbit part in its multicollinear form, which we trust less, differed from the projected form's by a median of 21%, and had the other sign for 6."}, "notes": ["The anisotropy field is 2K/M, the magnetic hardness is √(K/μ₀M²), and the bound on the energy product is for a coercivity as large as that field.", "The anisotropy is for 0 K, and includes the dipolar energy. We haven't tested the orbital moments against measurements.", "The remaining notes are on the crystal's structure and ground state.", "r²SCAN can give a metal moments that are too large, or that the real one lacks, and can choose the wrong order."], "structure": {"cell": {"a": 6.241, "c": 3.488}, "sites": [["Ti", "2e", 0, 0.5, 0.5], ["Ti", "4j", 0.2508, 0.2508, 0], ["Nb", "1b", 0, 0, 0.5], ["Zn", "1d", 0.5, 0.5, 0.5]], "relaxed_in": "r²SCAN", "starting_structure": "a calculated one from the Alexandria database"}, "values": {"anisotropy_constant_MJ_per_m3": 0.076, "anisotropy_energy_meV_per_magnetic_atom": 0.022, "easy_axis": "c", "direction_is_clear_of_the_k_point_error": true, "anisotropy_field_T": 0.6, "magnetic_hardness_parameter": 0.97, "bound_on_the_energy_product_kJ_per_m3": 20, "spin_magnetisation_T": 0.32, "orbital_moments_μB": {"spins along c": {"Ti1": -0.012, "Ti2": -0.005, "Nb": -0.006}, "spins along a": {"Ti1": -0.012, "Ti2": -0.004, "Nb": -0.006}}}, "ground_state": {"method": "r²SCAN", "program": "dft", "energy_above_hull_meV_per_atom": 49, "magnetic_order": "ferrimagnetic"}, "notes_on_the_results": {"notes": ["In the calculated order, spins are opposed in all of the Nb–Ti1 pairs at 3.12 Å and in none of the Nb–Nb pairs at 3.49 Å. An element's sites are numbered as they come in the structure. The real crystal's pattern can be another.", "Spin–orbit coupling is added to the collinear state by second variation. In r²SCAN the spin moments within atomic spheres are Ti1 0.89, Ti2 0.38, Nb −0.48 μB. The magnetic atoms are taken to be those of Ti1 and Nb.", "The easy axis is c. Spins at right angles to it, along a, cost 0.0215 meV per magnetic atom more, so K = 0.076 MJ/m³, to within about 0.028 from the k-points and how they are summed.", "In meV per magnetic atom, the energy along a less that along c is made of +0.0062 from spin–orbit coupling in second variation with smearing, +0.0100 from removing the smearing and +0.0054 from the dipolar fields between the atoms (without a sample's shape). Half the change in each element's spin–orbit energy is Ti −0.0081, Nb +0.0120, Zn +0.0011. That splits what two elements cause together equally between them, and would add up to the first part if second order were exact. The shares leave out what removing the smearing adds, so they are at best a rough guide to which element causes the anisotropy.", "Orbital moments are means over a site's atoms, projected on orthogonalised (Löwdin) atomic orbitals, in second variation, and positive where parallel to the atom's spin.", "The dipolar part is summed over the spin density of the run without spin–orbit coupling. It leaves out each atom's field on itself, taking an atom to be all the points that lie nearest to it.", "In its projected form, r²SCAN sees the spin density only along the direction that is being tested, so a tilt of the spins away from that direction has no exchange field. Symmetry lets the spins cant when they lie along some of these directions. The projected form leaves out the energy of that canting, which can exceed the whole anisotropy, and reverse its sign.", "The finest k-mesh has 2,592 points. The directions' energies are summed on it by tetrahedra, which have no smearing but converge more slowly with the k-mesh. The density, the spin and orbital moments and the elements' shares have a Gaussian smearing of 0.1 eV. The PAW data and the cutoff, of 396 eV, are the defaults of the DFT code."]}, "run_times": {"this_property": ["r²SCAN single point (8 atoms, 324 k-points, spin-polarised): 18 s on 4 vCPUs (Intel Xeon).", "NumPy and SciPy, dipolar sum over the spin density: 4 s on 4 vCPUs (Intel Xeon).", "r²SCAN single point with force-theorem magnetic anisotropy, continued from the converged state (8 atoms, 324 k-points, 2,592-point k-mesh for the non-self-consistent bands, spin-polarised): 2.3 min on 4 vCPUs (Intel Xeon).", "Together these used 11 vCPU-minutes."]}}